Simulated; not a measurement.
{"formula": "SrPd2Sn2", "space_group": "P2_1/m", "property": "orbital make-up of the electronic states", "method": {"name": "r²SCAN, with Löwdin's projections of the states", "program": "our DFT code", "known_error": "In our tests on 61 crystals, our DFT code and VASP agreed within 0.05 eV on a centre and 1 point on a share nine times in ten, but another choice of orbitals often changes a share by 10 to 60% of itself, and typically moves a centre by 0.1 eV, or by 0.3 for an early metal's d and 0.7 for a metal's p."}, "notes": ["Our DFT code projects the states on free atoms' orbitals, made orthogonal by Löwdin's method, and our own script averages over energy, so counts and shares are approximate.", "A shell's centre is the mean energy of the middle 80% of its filled states, over all its element's atoms, and its marks are the means around their 10% and 90% points. Its count includes its share of the bonds, so a formally empty shell has one too.", "Energies are from the Fermi level, and states are counted down to −12 eV, or −17 for Sn 5s and Sn 5p. A shell may have gaps between its marks, so its centre is a mean and needn't be a level. Weight in a distant band can pull a mark far out, and the centre too.", "Densities of states are of both spins, and are converged to about 5%, except beside narrow peaks and in dips. Those at the Fermi level are averaged over about 0.1 eV, so beside a steep edge they take in its tail.", "The rest of the states lies in shells that aren't named, such as most elements' outer s, or in no orbital, as between the atoms. Most metals' empty p shells aren't projected on, so their neighbours' counts and shares take in part of that weight.", "The empty d shell of Sr is projected on for the shares, and not for the counts.", "The d shell of Sr is wide enough to take in part of the neighbours' states, so its weight at the Fermi level can be too high.", "These states are calculated without spin–orbit coupling, which would split Sn 5p."], "values": {"filled_shells": {"Pd 4d": {"electrons_per_atom": 9.4, "centre_eV": -3.26, "lower_mark_eV": -4.4, "upper_mark_eV": -2.0}, "Sn 5s": {"electrons_per_atom": 1.5, "centre_eV": -7.48, "lower_mark_eV": -9.2, "upper_mark_eV": -2.1}, "Sn 5p": {"electrons_per_atom": 2.9, "centre_eV": -2.74, "lower_mark_eV": -5.3, "upper_mark_eV": -0.4}}, "states_at_the_fermi_level_per_eV_per_atom": 0.48, "mean_states_per_eV_per_atom_in_ranges_from_the_fermi_level": {"−1.5 to 0 eV": 0.51, "−0.3 to 0 eV": 0.52, "0 to 0.3 eV": 0.43, "0 to 1.5 eV": 0.4}, "shares_at_the_fermi_level_percent": {"Sn 5p": 47, "Pd 4d": 21, "Sr 4d": 19, "Sn 5s": 5, "the rest": 7}, "states_at_the_fermi_level_per_eV_per_atom_of_its_element": {"Sr 4d": 0.45, "Pd 4d": 0.26, "Sn 5s": 0.059, "Sn 5p": 0.57}}, "structure": {"cell": {"a": 4.663, "b": 4.642, "c": 10.766, "beta": 91.17}, "sites": [["Sr", "2e", 0.2419, 0.25, 0.2452], ["Pd", "2e", 0.2581, 0.25, 0.6314], ["Pd", "2e", 0.78, 0.25, 0.0003], ["Sn", "2e", 0.2721, 0.25, 0.8799], ["Sn", "2e", 0.7518, 0.25, 0.5002]], "relaxed_in": "r²SCAN", "starting_structure": "a calculated one, made by putting other elements into a structure from the Materials Project or the Crystallography Open Database and relaxing it with the learned potential PET-OMat"}, "ground_state": {"method": "r²SCAN", "program": "our DFT code", "energy_above_hull_meV_per_atom": 0, "magnetic_order": "none"}, "notes_on_the_results": {"notes": ["Within 1.5 eV of the Fermi level the density of states, per eV and atom and averaged over about 0.1 eV, is highest (0.57) at −0.90 eV. Within 1.5 eV of the Fermi level it is lowest (0.33) at the upper end of that range."]}, "run_times": {"this_property": ["Our DFT code, r²SCAN single point with density of states, 2 runs (10 atoms, 256 k-points, 1,176-point k-mesh for the density of states): 46 to 55 s each on 16 vCPUs.", "Of these, the runs added for the analysis of the shells (methods run: r²SCAN) used 15 vCPU-minutes.", "Of these, the runs added for the analysis of the Fermi level (methods run: r²SCAN) used 12 vCPU-minutes.", "A calculation may also rest on runs that weren't added for it."]}}